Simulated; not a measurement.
{"formula": "SrEu(CN2)Br2", "space_group": "Cm", "property": "orbital make-up of the electronic states", "method": {"name": "r²SCAN, with Löwdin's projections of the states", "program": "our DFT code", "known_error": "In our tests on 61 crystals, our DFT code and VASP agreed within 0.05 eV on a centre and 1 point on a share nine times in ten, but another choice of orbitals often changes a share by 10 to 60% of itself, and typically moves a centre by 0.1 eV, or by 0.3 for an early metal's d and 0.7 for a metal's p."}, "notes": ["Our DFT code projects the states on free atoms' orbitals, made orthogonal by Löwdin's method, and our own script averages over energy, so counts and shares are approximate.", "A shell's centre is the mean energy of the middle 80% of its filled states, over all its element's atoms, and its marks are the means around their 10% and 90% points. Its count includes its share of the bonds, so a formally empty shell has one too.", "What a shell has below the lowest energy that is counted, as in the 2s bands of N, O and F, is left out, so its count can be short.", "Energies are from the valence-band top, and states are counted down to −12 eV. A shell may have gaps between its marks, so its centre is a mean and needn't be a level. Weight in a distant band can pull a mark far out, and the centre too.", "The shares of the highest filled and the lowest empty state are means over any states that are degenerate with them. Those within 0.3 eV can differ, since a flatter band nearby can outweigh that state.", "The rest of the states lies in shells that aren't named, such as most elements' outer s, or in no orbital, as between the atoms. At the lowest empty state it is so large that the named shells are a poor description. Most metals' empty p shells aren't projected on, so their neighbours' counts and shares take in part of that weight.", "The empty d shell of Sr is projected on for the shares, and not for the counts.", "The d shells of Sr and Eu are wide enough to take in part of the neighbours' states, so their weight in the filled states can be too high.", "These states are calculated without spin–orbit coupling, which would split Br 4p and Eu 4f.", "The remaining notes are on the crystal's structure and ground state.", "r²SCAN can make the volume of a compound of divalent Eu 5% too small.", "r²SCAN puts europium's filled 4f states too high, so the real gap may be much wider than r²SCAN's.", "r²SCAN can choose the wrong magnetic order, or give one to a crystal that really has none."], "caution": "The crystal's structure or ground state is in some doubt; see the notes after the results.", "structure": {"cell": {"a": 9.924, "b": 4.312, "c": 7.496, "beta": 97.33}, "sites": [["Sr", "2a", 0, 0, 0], ["Eu", "2a", 0.3622, 0, 0.5709], ["C", "2a", 0.6807, 0, 0.7833], ["N", "2a", 0.5664, 0, 0.8305], ["N", "2a", 0.7951, 0, 0.7359], ["Br", "2a", 0.0528, 0, 0.4387], ["Br", "2a", 0.3104, 0, 0.1374]], "relaxed_in": "r²SCAN", "starting_structure": "a calculated one from the Open Quantum Materials Database"}, "values": {"filled_shells": {"Eu 5d": {"electrons_per_atom": 0.9, "centre_eV": -5.66, "lower_mark_eV": -8.0, "upper_mark_eV": -3.6}, "Eu 4f": {"electrons_per_atom": 7.0, "centre_eV": -0.11, "lower_mark_eV": -0.2, "upper_mark_eV": -0.1}, "C 2p": {"electrons_per_atom": 1.9, "centre_eV": -7.5, "lower_mark_eV": -7.7, "upper_mark_eV": -6.9}, "N 2p": {"electrons_per_atom": 4.0, "centre_eV": -5.71, "lower_mark_eV": -8.2, "upper_mark_eV": -3.5}, "Br 4p": {"electrons_per_atom": 5.6, "centre_eV": -5.07, "lower_mark_eV": -5.8, "upper_mark_eV": -4.5}}, "shares_within_0.3_eV_of_the_valence_band_top_percent": {"Eu 4f": 99}, "shares_within_0.3_eV_of_the_conduction_band_bottom_percent": {"Eu 5d": 54, "Sr 4d": 17, "C 2p": 8, "N 2p": 3, "Br 4p": 2, "Eu 4f": 1, "the rest": 15}, "shares_of_the_highest_filled_state_percent": {"Eu 4f": 96, "Br 4p": 2, "N 2p": 1}, "shares_of_the_lowest_empty_state_percent": {"Eu 5d": 14, "Sr 4d": 2, "the rest": 84}, "other_spins_edge_below_the_valence_band_top_eV": 3.26, "other_spins_edge_above_the_conduction_band_bottom_eV": 0.19, "top_and_bottom_have_opposite_spins": false}, "ground_state": {"method": "r²SCAN", "program": "our DFT code", "energy_above_hull_meV_per_atom": 1, "magnetic_order": "ferromagnetic", "kind_of_order_is_decided_in_this_method": false}, "notes_on_the_results": {"notes": ["The remaining notes are on the crystal's structure and ground state.", "The magnetic order is undecided, since the lowest states are too close to rank with confidence.", "The gap depends on the order: in r²SCAN and on the same k-points, another state, with opposed spins and no net moment, has a gap that is 0.09 eV wider."]}, "run_times": {"this_property": ["Our DFT code, r²SCAN single point with density of states, 2 runs (7 atoms, 196 k-points, 1,568-point k-mesh for the density of states, spin-polarised): 39 s to 1.8 min each on 16 vCPUs.", "Of these, the runs added for the analysis of the shells (methods run: r²SCAN) used 28 vCPU-minutes.", "Of these, the runs added for the analysis of the band edges (methods run: r²SCAN) used 10 vCPU-minutes.", "A calculation may also rest on runs that weren't added for it."]}}